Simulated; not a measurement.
{"material": "AuSn₂ with Cu on 2 of 8 Au sites and Al on 3 of 16 Sn sites", "family": "alloyed compounds of solder joints and wire bonds", "design": {"compound": "AuSn2", "pad_additive": "Cu", "pad_percent": 20, "solder_additive": "Al", "solder_percent": 20}, "formula": "Au6Cu2Sn13Al3", "started_from": "a measured structure of the plain compound (Zeitschrift für Naturforschung B 61, 108, 2006; Crystallography Open Database 7209398)", "space_group_of_that_start": "Pbca", "method": "r²SCAN, at 0 K, with the cell and atoms relaxed and without spin–orbit coupling", "check_against_measurements": {"summary": "For plain compounds the change of volume passed its check against diffraction, where differences between two missed by 1.6 percentage points (root mean square, 106 crystals), or 2.1 for those of Fe and Co (19). So did an additive's effect on it in alloys without Fe or Co, missing by 0.8 in 10 series. The heat was compared with calorimetry on 52 crystals, and on 11 additions, whose effects it missed by 3.7 kJ for each mole of atoms, against a bar of 2.5, and the energy above rivals is unchecked.", "properties": {"change of volume": {"bar": "missed, with an error in an additive's effect of 1.01 percentage points in alloys with Fe or Co, the only ones that missed, against a bar of 1 and 1.7 for predicting no change", "least_change_taken_as_resolved": "2.2 percentage points"}, "heat of reaction": {"bar": "missed, with an error in a change of 11 kJ for each mole of atoms, against a bar of 8 and 27 for predicting no change", "least_change_taken_as_resolved": "11.1 kJ/mol of atoms"}}}, "warnings": "The compound is in the lowest of the ordered structures that were tried, which isn't always the one that is known, and it may form only when hot or under pressure. Most measured compounds of Cu, Ni, Fe and Co give out more heat than is calculated, so a positive heat needn't mean that one doesn't form. The rivals are the elements and a list of binary compounds, calculated in the same way, with no solid solutions or ternary compounds. Phonons aren't tested.", "volume_change_on_forming_from_the_solid_elements_percent": 2.4, "heat_of_formation_kJ_per_mole_of_atoms": -11.09, "energy_above_its_rivals_kJ_per_mole_of_atoms": 7.95, "rivals_lowest_mixture_by_shares_of_the_atoms": {"Sn": 0.13, "AuAl2": 0.132, "AuSn2": 0.618, "Cu9Al4": 0.12}, "largest_move_of_an_atom_on_relaxing_angstrom": 0.26, "largest_strain_of_the_cells_shape_percent": 2.2, "passes_the_test_of_stability": false, "test_of_stability": "On relaxing, no atom moves by over 0.6 Å and the cell's shape strains by at most 12%. The crystal also lies at most 5 kJ for each mole of atoms above its rivals, or, if the compound without additives already lies above its own rivals, at most 5 kJ more than that.", "volume_cubic_angstrom_per_atom": 22.791, "density_g_per_cm3": 8.904, "structure_before_relaxing": {"cell_angstrom": [[6.8037, 0.0, 0.0], [0.0, 6.9151, 0.0], [0.0, 0.0, 11.612]], "symbols": ["Au", "Au", "Au", "Cu", "Au", "Au", "Au", "Cu", "Sn", "Sn", "Sn", "Sn", "Sn", "Sn", "Sn", "Sn", "Sn", "Sn", "Al", "Al", "Sn", "Sn", "Sn", "Al"], "fractional_positions": [[0.0118, 0.1081, 0.1165], [0.9882, 0.8919, 0.8835], [0.4882, 0.8919, 0.6165], [0.5118, 0.1081, 0.3835], [0.5118, 0.3919, 0.8835], [0.4882, 0.6081, 0.1165], [0.9882, 0.6081, 0.3835], [0.0118, 0.3919, 0.6165], [0.1291, 0.0278, 0.6723], [0.8709, 0.9722, 0.3277], [0.3709, 0.9722, 0.1723], [0.6291, 0.0278, 0.8277], [0.6291, 0.4722, 0.3277], [0.3709, 0.5278, 0.6723], [0.8709, 0.5278, 0.8277], [0.1291, 0.4722, 0.1723], [0.1474, 0.2488, 0.4106], [0.8526, 0.7512, 0.5894], [0.3526, 0.7512, 0.9106], [0.6474, 0.2488, 0.0894], [0.6474, 0.2512, 0.5894], [0.3526, 0.7488, 0.4106], [0.8526, 0.7488, 0.0894], [0.1474, 0.2512, 0.9106]]}, "structure_after_relaxing": {"cell_angstrom": [[6.6653, 0.0326, -0.0276], [0.0333, 6.9887, 0.0494], [-0.0468, 0.083, 11.7433]], "symbols": ["Au", "Au", "Au", "Cu", "Au", "Au", "Au", "Cu", "Sn", "Sn", "Sn", "Sn", "Sn", "Sn", "Sn", "Sn", "Sn", "Sn", "Al", "Al", "Sn", "Sn", "Sn", "Al"], "fractional_positions": [[0.00363, 0.11896, 0.10706], [0.99923, 0.89715, 0.88406], [0.48306, 0.90491, 0.61021], [0.5194, 0.09773, 0.38951], [0.50474, 0.39139, 0.89194], [0.47642, 0.60159, 0.10775], [0.98499, 0.59986, 0.39061], [0.01594, 0.40357, 0.60906], [0.11744, 0.05654, 0.67668], [0.87314, 0.97027, 0.32357], [0.39339, 0.98137, 0.1718], [0.59357, 0.01726, 0.83413], [0.61984, 0.44394, 0.3212], [0.36756, 0.53845, 0.67979], [0.90284, 0.51395, 0.82608], [0.11089, 0.47116, 0.17448], [0.16198, 0.24255, 0.42014], [0.8612, 0.74971, 0.59665], [0.33971, 0.72981, 0.91591], [0.64834, 0.26341, 0.08351], [0.65418, 0.26169, 0.58184], [0.36395, 0.75414, 0.40327], [0.84223, 0.7605, 0.08295], [0.16234, 0.2301, 0.91778]]}, "additives_sites": "One ordered arrangement, the lowest that the learned potential PET-MAD found on relaxing candidates. It also gave the starting volume.", "run_times": ["search of arrangements with the learned potential PET-MAD (24 atoms): 100 s on 16 vCPUs (AMD EPYC).", "r²SCAN relaxation of the cell (24 atoms): 1,262 s on 16 vCPUs (Intel Xeon).", "r²SCAN relaxation of the cell (24 atoms): 559 s on 60 vCPUs (Intel Xeon).", "r²SCAN bands in the DFT code (24 atoms): 92 s on 60 vCPUs (Intel Xeon)."]}